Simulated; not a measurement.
{"formula": "C16H12CdN10O6", "space_group": "P-1", "property": "orbital make-up of the electronic states", "method": {"name": "r²SCAN+rVV10, with Löwdin's projections of the states", "program": "our DFT code", "known_error": "In our tests on 61 crystals, our DFT code and VASP agreed within 0.05 eV on a centre and 1 point on a share nine times in ten, but another choice of orbitals often changes a share by 10 to 60% of itself, and typically moves a centre by 0.1 eV, or by 0.3 for an early metal's d and 0.7 for a metal's p."}, "notes": ["Our DFT code projects the states on free atoms' orbitals, made orthogonal by Löwdin's method, and our own script averages over energy, so counts and shares are approximate.", "A shell's centre is the mean energy of the middle 80% of its filled states, over all its element's atoms, and its marks are the means around their 10% and 90% points. Its count includes its share of the bonds, so a formally empty shell has one too.", "What a shell has below the lowest energy that is counted, as in the 2s bands of N, O and F, is left out, so its count can be short.", "In our tests against measurement (in arXiv:1505.05245 and arXiv:2007.11150), r²SCAN put the d states of Zn and Cd 1.6 to 3.2 eV too high.", "Energies are from the valence-band top, and states are counted down to −12 eV, or −17 for Cd 4d. A shell may have gaps between its marks, so its centre is a mean and needn't be a level. Weight in a distant band can pull a mark far out, and the centre too.", "The shares of the highest filled and the lowest empty state are means over any states that are degenerate with them. Those within 0.3 eV can differ, since a flatter band nearby can outweigh that state.", "The rest of the states lies in shells that aren't named, such as most elements' outer s, or in no orbital, as between the atoms. Most metals' empty p shells aren't projected on, so their neighbours' counts and shares take in part of that weight.", "The remaining notes are on the crystal's structure and ground state.", "The gap in r²SCAN+rVV10 is typically 20 to 30% too narrow, by our tests."], "caution": "The crystal's structure or ground state is in some doubt; see the notes after the results.", "values": {"filled_shells": {"Cd 4d": {"electrons_per_atom": 9.9, "centre_eV": -6.24, "lower_mark_eV": -7.2, "upper_mark_eV": -4.0}, "C 2p": {"electrons_per_atom": 2.6, "centre_eV": -4.75, "lower_mark_eV": -9.4, "upper_mark_eV": -1.4}, "O 2p": {"electrons_per_atom": 4.4, "centre_eV": -3.2, "lower_mark_eV": -8.1, "upper_mark_eV": -0.6}, "N 2p": {"electrons_per_atom": 3.1, "centre_eV": -4.31, "lower_mark_eV": -9.2, "upper_mark_eV": -0.4}, "H 1s": {"electrons_per_atom": 0.7, "centre_eV": -5.34, "lower_mark_eV": -9.9, "upper_mark_eV": -2.9}}, "shares_within_0.3_eV_of_the_valence_band_top_percent": {"N 2p": 63, "O 2p": 19, "C 2p": 13, "Cd 4d": 2, "the rest": 2}, "shares_within_0.3_eV_of_the_conduction_band_bottom_percent": {"O 2p": 43, "N 2p": 31, "C 2p": 21, "H 1s": 1, "the rest": 3}, "shares_of_the_highest_filled_state_percent": {"N 2p": 61, "O 2p": 21, "C 2p": 13, "Cd 4d": 3, "the rest": 1}, "shares_of_the_lowest_empty_state_percent": {"O 2p": 42, "N 2p": 32, "C 2p": 21, "H 1s": 1, "the rest": 5}}, "structure": {"cell": {"a": 7.627, "b": 7.358, "c": 9.392, "alpha": 81.18, "beta": 66.37, "gamma": 80.09}, "sites": [["Cd", "1a", 0, 0, 0], ["C", "2i", 0.1793, 0.8366, 0.4277], ["C", "2i", 0.2336, 0.4165, 0.7424], ["C", "2i", 0.2289, 0.2614, 0.0746], ["C", "2i", 0.3753, 0.5254, 0.7142], ["C", "2i", 0.3801, 0.7406, 0.3645], ["C", "2i", 0.4494, 0.7739, 0.9683], ["C", "2i", 0.4698, 0.1586, 0.6642], ["C", "2i", 0.4333, 0.5535, 0.3361], ["O", "2i", 0.1496, 0.1302, 0.7456], ["O", "2i", 0.1395, 0.5081, 0.3429], ["O", "2i", 0.3273, 0.2674, 0.3838], ["N", "2i", 0.0728, 0.2254, 0.1053], ["N", "2i", 0.2824, 0.2339, 0.7186], ["N", "2i", 0.2962, 0.8444, 0.9776], ["N", "2i", 0.2892, 0.4353, 0.3567], ["N", "2i", 0.3908, 0.3224, 0.0371], ["H", "2i", 0.0814, 0.4647, 0.7848], ["H", "2i", 0.0851, 0.7529, 0.5259], ["H", "2i", 0.1165, 0.8602, 0.3394], ["H", "2i", 0.1803, 0.9687, 0.4656], ["H", "2i", 0.3347, 0.6699, 0.736], ["H", "2i", 0.4917, 0.0136, 0.6462]], "relaxed_in": "r²SCAN+rVV10", "starting_structure": "a measured one from the Crystallography Open Database"}, "ground_state": {"method": "r²SCAN+rVV10", "program": "our DFT code", "energy_above_hull_meV_per_atom": 473, "magnetic_order": "none"}, "notes_on_the_results": {"notes": ["The remaining notes are on the crystal's structure and ground state.", "The crystal's relaxation moved far from the starting structure.", "Its volume ends 8% smaller than in the measured structure from which it began. The calculation leaves out thermal and zero-point expansion."]}, "run_times": {"this_property": ["Our DFT code, r²SCAN+rVV10 single point with density of states (45 atoms, 48 k-points, 448-point k-mesh for the density of states): 90 s on 16 vCPUs (AMD EPYC)."]}}